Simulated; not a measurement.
{"formula": "Co5Rh", "space_group": "C2/m", "property": "magnetic ground state among collinear orders", "method": {"name": "r²SCAN", "program": "dft", "known_error": "On metals of V to Ni other than oxides and halides in our tests, it told rightly whether a magnet has a net moment or is an antiferromagnet in 82 of 96, made strong magnets' net moments 14% too large on average, and gave moments to 13 of 22 that have no magnetic order. Its competing phases and elements may have used any of our builds. Put on one zero, their energies agreed within 0.13 meV per atom in nine of ten, but about one magnetic run in fifty ended in another state."}, "notes": ["The moments are spins alone, and a site's is that within a sphere whose radius is about 0.4 of its atom's shortest bond.", "A label such as Co2 counts that element's sites, in the structure's order.", "Moments that are too large can reverse the polarisation's sign, as they do in iron.", "r²SCAN puts the magnetic metals Cr, Fe and Co too low in energy beside many of their compounds, so one that has been made can seem unstable, most of all where that element is among its competing phases.", "In our tests r²SCAN made most magnetic metals' net moments too large, a few by over half. A weak moment can be several times too large, and even a large one may not be real."], "caution": "Some of these results are doubtful; see the notes after them.", "values": {"magnetic_order": "ferromagnetic", "kind_of_order_is_decided_in_this_method": true, "net_moment_μB_per_formula_unit": 10.75, "magnetisation_T": 1.8, "site_moments_μB": {"Co2": 2.1, "Co3": 2.11, "Co1": 2.07, "Rh": 0.87}, "spin_polarisation_at_fermi_level_percent": -70, "list_of_orders": [{"order": "parallel spins", "energy_meV_per_magnetic_atom": 0}, {"order": "spins opposed in none of the Co3–Co3 pairs at 2.36 Å, half of the Co2–Co3 pairs at 2.41 Å and half of the Co1–Co3 pairs at 2.44 Å (0.5 μB on Rh)", "energy_meV_per_magnetic_atom": 209}, {"order": "spins opposed in none of the Co3–Co3 pairs at 2.36 Å, none of the Co2–Co3 pairs at 2.41 Å and all of the Co1–Co3 pairs at 2.44 Å", "energy_meV_per_magnetic_atom": 250}, {"order": "spins opposed in all of the Co3–Co3 pairs at 2.36 Å, none of the Co2–Co3 pairs at 2.41 Å and all of the Co1–Co3 pairs at 2.44 Å (no moment on Rh)", "energy_meV_per_magnetic_atom": 313}]}, "structure": {"cell": {"a": 9.033, "b": 2.826, "c": 5.759, "beta": 108.52}, "sites": [["Co", "2a", 0, 0, 0], ["Co", "4i", 0.3229, 0, 0.6732], ["Co", "4i", 0.3311, 0, 0.1522], ["Rh", "2c", 0, 0, 0.5]], "relaxed_in": "r²SCAN", "starting_structure": "a calculated one from the Alexandria database"}, "ground_state": {"method": "r²SCAN", "program": "dft", "energy_above_hull_meV_per_atom": 10}, "notes_on_the_results": {"notes": ["By their coarse meshes of k-points, the list's energies can be several meV off.", "The polarisation is averaged over about 0.1 eV, and is negative since it favours the minority spin.", "The crystal's relaxation began in space group Cm with 6 atoms in the primitive cell, and ended within 0.03 Å of the higher symmetry of space group C2/m.", "This is the lowest state found from 33 collinear starts. The list's distances and energies, per Co, are from rougher runs with fewer k-points, on the structure relaxed from parallel spins. With the two compared states relaxed and with the full k-points, the best other state lies 188 meV per Co higher. The list leaves out further states, from +298 up.", "The ground state leaves out spin–orbit coupling, which is strong on Rh, and can change or remove the moments, and with them the order and any gap."]}}